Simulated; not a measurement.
{"formula": "MnTi4(PO4)6", "space_group": "R-3", "property": "magnetic ground state among collinear orders", "method": {"name": "r²SCAN+U (U = 1.7 eV on Mn and 1.4 eV on Ti)", "program": "dft", "known_error": "On oxides and halides with a U in our tests, it told rightly whether a magnet has a net moment or is an antiferromagnet in 158 of 184, missed measured ordered moments by 0.3 μB on average, and gave an order to 10 of 11 that really have none. Its competing phases and elements may have used one too. Put on one zero, their energies agreed within 0.13 meV per atom in nine of ten, but about one magnetic run in fifty ended in another state."}, "notes": ["The moments are spins alone, and a site's is that within a sphere whose radius is about 0.4 of its atom's shortest bond.", "In our tests on oxides of divalent Mn or Ni, the gap in r²SCAN with a U was mostly too narrow, by up to 1.8 eV."], "caution": "Some of these results are doubtful; see the notes after them.", "structure": {"cell": {"a": 8.574, "c": 21.021}, "sites": [["Mn", "3a", 0, 0, 0], ["Ti", "6c", 0, 0, 0.1468], ["Ti", "6c", 0, 0, 0.3658], ["P", "18f", 0.0063, 0.2906, 0.7469], ["O", "18f", 0.0078, 0.1905, 0.8077], ["O", "18f", 0.0217, 0.1963, 0.6884], ["O", "18f", 0.0202, 0.8373, 0.9202], ["O", "18f", 0.0322, 0.2, 0.4158]], "relaxed_in": "r²SCAN+U (U = 1.7 eV on Mn and 1.4 eV on Ti)", "starting_structure": "a calculated one from the Materials Project"}, "values": {"magnetic_order": "ferromagnetic", "kind_of_order_is_decided_in_this_method": false, "net_moment_μB_per_formula_unit": 5.0, "magnetisation_T": 0.13, "site_moments_μB": {"Mn": 4.37}, "list_of_orders": [{"order": "spins opposed in half of the Mn–Mn pairs at 8.58 Å", "energy_meV_per_magnetic_atom": -0.1}, {"order": "spins opposed in 2/3 of the Mn–Mn pairs at 8.58 Å", "energy_meV_per_magnetic_atom": -0.1}, {"order": "parallel spins", "energy_meV_per_magnetic_atom": 0}]}, "ground_state": {"method": "r²SCAN+U", "program": "dft", "energy_above_hull_meV_per_atom": 0}, "notes_on_the_results": {"notes": ["By their coarse meshes of k-points, the list's energies can be several meV off.", "The magnetic order is undecided, since the lowest states are too close to rank with confidence. One of them has opposed spins and no net moment, and the values are for another. The spins lie 8.6 Å or more apart and hardly couple, so they would be paramagnetic at all but the lowest temperatures.", "No state is clearly lower than this one, of those found from four collinear starts. The list's distances and energies, per Mn, are from rougher runs with fewer k-points, on the structure relaxed from parallel spins. With the full k-points, and relaxed only where that promised a gain, the best other state lies 0.1 meV per Mn lower. That is so slight that parallel spins are shown by convention. The gap depends on the order: in r²SCAN+U and on the same k-points, another state, with opposed spins and no net moment, has a gap that is 0.08 eV wider."]}}